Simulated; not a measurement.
{"formula": "C7H7NO", "space_group": "P2_1/c", "property": "spin–orbit splittings at the band edges", "method": {"name": "r²SCAN with spin–orbit coupling", "program": "dft", "known_error": "In our tests on 11 semiconductors with no atom heavier than tellurium, r²SCAN's split-off energies were typically 5% under the measured ones (in Carrier and Wei, arXiv:cond-mat/0403409), while its gaps are usually too narrow, and its spin splittings have had only one test against measurement (Sakano et al., arXiv:1205.3005)."}, "notes": ["The bands, and so the gap, were made self-consistent with spin–orbit coupling, with no atom moved.", "The crystal has an inversion, which with time reversal keeps every level twofold, so no band's spins are split.", "Coordinates of k are in the reciprocal axes of the conventional cell.", "The remaining notes are on the crystal's structure and ground state.", "In a crystal of molecules, the gap in r²SCAN+rVV10 was typically 35 to 45% narrower than by G₀W₀ in our tests."], "values": {"r²SCAN_gap_without_the_coupling_eV": 3.04, "r²SCAN_gap_with_the_coupling_eV": 3.04, "valence_top_at": "zone-boundary point k = (0.5, 0, 0)", "conduction_bottom_at": "near k = (0.38, 0, −0.17)", "valence_spin_splitting_meV": 0, "valence_spin_splitting_coefficient_α_eV_Å": 0, "conduction_spin_splitting_meV": 0, "conduction_spin_splitting_coefficient_α_eV_Å": 0}, "structure": {"cell": {"a": 7.158, "b": 12.808, "c": 6.5, "beta": 109.97}, "sites": [["C", "4e", 0.089, 0.0703, 0.234], ["C", "4e", 0.12, 0.1476, 0.4249], ["C", "4e", 0.1987, 0.525, 0.844], ["C", "4e", 0.2508, 0.6237, 0.8048], ["C", "4e", 0.2475, 0.0923, 0.6299], ["C", "4e", 0.3733, 0.6659, 0.0116], ["C", "4e", 0.3924, 0.5926, 0.1716], ["H", "4e", -0.0195, 0.1701, 0.4465], ["H", "4e", 0.0686, 0.554, 0.3505], ["H", "4e", 0.149, 0.1005, 0.1119], ["H", "4e", 0.1941, 0.2198, 0.4056], ["H", "4e", 0.2098, 0.6629, 0.6491], ["H", "4e", 0.4423, 0.7421, 0.0386], ["H", "4e", 0.4734, 0.5919, 0.3453], ["O", "4e", 0.308, 0.124, 0.8171], ["N", "4e", 0.2848, 0.507, 0.0667]], "relaxed_in": "r²SCAN+rVV10", "starting_structure": "a measured one from the Crystallography Open Database"}, "ground_state": {"method": "r²SCAN+rVV10", "program": "dft", "energy_above_hull_meV_per_atom": 192, "magnetic_order": "none"}, "notes_on_the_results": {"notes": ["Without the coupling, neither edge is a threefold level that lies clear of the other bands, so no split-off energy is given.", "The remaining notes are on the crystal's structure and ground state.", "Its volume ends 6% smaller than in the measured structure from which it began. The calculation leaves out thermal and zero-point expansion."]}, "run_times": {"this_property": ["r²SCAN single point, 2 runs (64 atoms): 4 s (18 k-points) and 12 s (90 k-points) on 16 vCPUs (AMD EPYC).", "r²SCAN single point with band energies, 3 runs (64 atoms, 18 k-points): from 8 s (bands at 10 k-points) to 21 s (bands at 56 k-points) on 16 vCPUs (AMD EPYC), summing to 43 s.", "r²SCAN+SOC single point with band energies (64 atoms, 18 k-points, with a search for the band edges over many further k-points): 35 s on 16 vCPUs (AMD EPYC).", "Together these used 25 vCPU-minutes."]}}